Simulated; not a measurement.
{"formula": "CaNiZn", "space_group": "P6_3/mmc", "property": "optical response and colour of a metal", "method": {"name": "r²SCAN", "program": "dft", "known_error": "In our tests on 21 metals, its reflectance near 633 nm missed the measured one by 4 percentage points in the median, but by 19 to 28 in copper, TiN and AuAl₂, and in an earlier test by 38 in VN."}, "notes": ["The spectrum is that of independent particles, without local fields or spin–orbit coupling. The free electrons' damping isn't calculated, but taken as 0.1 eV. The transitions between bands are smeared by 0.1 eV, and their lifetimes, which would smooth peaks and dips, are left out.", "A reflectance is a flat surface's at normal incidence, and the colour is that of its mirror reflection in daylight. They and ε are means over polarisations. The film is free-standing and has that mean ε, and the sunlight is AM1.5G. The sphere is far smaller than the wavelength, and a value for a range is a mean over photon energy.", "The lowest plasmon is taken as the first energy at which ε₁ rises through zero with an ε₂ under 2, or under 5 if that zero is sharp. The strongest peak of energy loss can lie far higher."], "caution": "The crystal's structure or ground state is in some doubt; see the notes after the results.", "structure": {"cell": {"a": 4.12, "c": 7.972}, "sites": [["Ca", "2a", 0, 0, 0], ["Ni", "2c", "1/3", "2/3", 0.25], ["Zn", "2d", "1/3", "2/3", 0.75]], "relaxed_in": "r²SCAN", "starting_structure": "a guess, made by putting other elements into a known structure and scaling its cell"}, "values": {"unscreened_plasma_energy_of_free_electrons_eV": 5.47, "least_unscreened_plasma_energy_over_polarisations_eV": 4.32, "polarisation_of_plasmon_and_onset": "across c", "lowest_plasmon_eV": 6.03, "interband_onset_eV": null, "reflectance_percent": {"450 nm": 59, "550 nm": 60, "633 nm": 61, "650 nm": 61}, "permittivity_at_633_nm": {"ε1": -6.1, "ε2": 16}, "interband_ε2": {"0.5 eV": 33, "0.75 eV": 9.9, "1 eV": 13, "1.25 eV": 23, "1.5 eV": 21, "2 eV": 15, "3 eV": 8.7, "5 eV": 2.2}, "plasmonic_quality_−ε1/ε2_at_633_nm": 0.39, "colour_CIELAB": {"L*": 82, "a*": 1, "b*": 1, "C*": 1}, "sunlight_absorbed_by_an_opaque_piece_percent": 36, "daylight_through_a_10_nm_film_percent": 29, "width_of_hyperbolic_range_eV": 0.0, "absorption_of_a_small_sphere_in_water_um2_per_um3": {"400 to 700 nm": 19, "700 to 1350 nm": 7.1}, "mean_interband_ε2_from_800_to_2500_nm": 18}, "ground_state": {"method": "r²SCAN", "program": "dft", "energy_above_hull_meV_per_atom": 72, "magnetic_order": "none"}, "notes_on_the_results": {"notes": ["The free electrons' plasma energy is 5.47 eV (6.0 across c and 4.3 along c). The plasmon is given for light polarised across c, where the crystal conducts best. With the transitions between bands, the lowest plasmon lies at 6.03 eV, where that polarisation's ε₁ rises through zero and ε₂, with the free electrons' part, is 1.6. By axis, the lowest plasmons are: 6.03 eV across c and 4.60 eV (a zero at 1.22 eV is too damped) along c.", "Up to 8 eV, the mean ε₂ of the transitions between bands has a local peak of 24 at 1.3 eV. For light polarised across c, the ε₂ of the transitions between bands is already over 1 at 0.3 eV, the lowest energy that is looked at, so no onset is given. A clear window, in which it stays under 1 just above the plasmon, is looked for only where the plasmon lies under 5 eV.", "At 633 nm, by axis, ε is −13 + 16i across c and 6.8 + 16i along c. Depending on the polarisation, it reflects 69% across c and 45% along c, a contrast of 24 points.", "Between 0.5 and 5 eV, a small sphere of it in water absorbs with its most prominent peak at 4.53 eV, where its cross-section for each volume is 243 μm² per μm³ and ε is −3.4 + 1.5i for the polarisation that absorbs most. The sphere's plasmon needs ε₁ near −3.5 and a small ε₂.", "From 1.22 eV to 2.23 eV, ε₁ is negative for one polarisation and positive for another, and that is the widest of several such stretches. But to count as hyperbolic it has to be larger in size than ε₂ in both, and no such range is 0.05 eV wide. Within that stretch it comes nearest at 1.76 eV, where ε is −16 + 20i across c and 7.1 + 10i along c.", "The remaining notes are on the crystal's structure and ground state.", "Another structure of this formula, one built by analogy with a form of CaPdZn, in space group Pnma, lies 35 meV per atom below the crystal."]}, "run_times": {"this_property": ["r²SCAN single point with independent-particle optics (6 atoms, 726 k-points, 97 bands, k·p interpolation between the k-points): 75 s on 4 vCPUs (Intel Xeon)."]}}